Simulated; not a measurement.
{"formula": "MnNiPtZn", "space_group": "I-4m2", "property": "plasma frequency and Fermi velocity", "method": {"name": "r²SCAN", "program": "The DFT code and BoltzTraP2 26.3.1", "known_error": "In our tests on 28 metals, its plasma frequencies missed the measured ones by 13% in the median and were mostly too high, most of all in the magnets Fe and FeSn, at 1.7 and 2.6 times the measured."}, "notes": ["BoltzTraP2 interpolated the bands from 192 irreducible k-points. The sums over the Fermi surface are at 300 K, without spin–orbit coupling. The plasma frequency is Drude's, unscreened. All electrons are taken to have one mean free path λ, which isn't calculated. Correlations that make electrons heavier are left out.", "These are the figures of the magnetic order that is given, and can change much with that order.", "The remaining notes are on the crystal's structure and ground state.", "r²SCAN can give a metal moments that are too large, or that the real one lacks, and can choose the wrong order."], "values": {"plasma_frequency_eV": 3.37, "rms_fermi_velocity_1e5_m_per_s": 5.54, "resistivity_times_mean_free_path_1e-16_ohm_m2": 25.3, "lowest_plasma_frequency_eV": 3.18, "highest_plasma_frequency_eV": 3.72, "resistivity_times_mean_free_path_along_best_axis_1e-16_ohm_m2": 21.1, "resistivity_times_mean_free_path_along_worst_axis_1e-16_ohm_m2": 28.0}, "structure": {"cell": {"a": 3.882, "c": 7.014}, "sites": [["Mn", "2a", 0, 0, 0], ["Ni", "2c", 0, 0.5, 0.25], ["Pt", "2d", 0, 0.5, 0.75], ["Zn", "2b", 0, 0, 0.5]], "relaxed_in": "r²SCAN", "starting_structure": "a calculated one from the Open Quantum Materials Database"}, "ground_state": {"method": "r²SCAN", "program": "dft", "energy_above_hull_meV_per_atom": 18, "magnetic_order": "antiferromagnetic"}, "notes_on_the_results": {"notes": ["The plasma frequency is 3.18 eV in the ab plane and 3.72 along c, with a root mean square of 3.37. On their own k-mesh, these sums have 0.19 states per eV and atom at the Fermi level.", "The resistivity times λ is 28.0 × 10⁻¹⁶ Ω m² in the ab plane and 21.1 along c, with a harmonic mean of 25.3."]}, "run_times": {"this_property": ["r²SCAN single point with band energies, 3 runs (8 atoms, 810 k-points, spin-polarised): from 14 s (bands at 192 k-points) to 28 s (bands at 320 k-points) on 16 vCPUs (AMD EPYC), summing to 64 s.", "BoltzTraP2, band interpolation and Boltzmann transport, 2 runs (8 atoms): 5 s (10 bands, 84 irreducible k-points) and 6 s (12 bands, 192 irreducible k-points) on 4 vCPUs (AMD EPYC).", "Together these used 18 vCPU-minutes."]}}